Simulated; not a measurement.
{"material": "amorphous Hf₆₄Si₃₀Ti₆ oxide", "nominal_atomic_percent": {"Hf": 21.33, "O": 66.67, "Si": 10.0, "Ti": 2.0}, "how_its_cells_were_made": "The learned potential PET-MAD-S 1.6 cooled 6 melts of about 100 atoms (starting temperature 4200 to 4400 K) at 92 to 97 K/ps, with its pressure corrected to DFT's, to 45% of their starting temperature, and then to 300 K in a few ps. VASP, in r²SCAN+rVV10 without spin, then relaxed each glass's atoms and volume at 0 K. Springs kept the hot anions from pairing. So fast a quench leaves more disorder than a real glass has, and the composition may really crystallise or unmix.", "cell": "Number 6 of 6. One cell's values scatter about the glass's.", "atoms_in_the_cell": {"Hf": 22, "O": 68, "Si": 10, "Ti": 2}, "structure": {"method": "A learned potential's quench, last relaxed in r²SCAN+rVV10 by our DFT code.", "cubic_cell_side_angstrom": 10.98, "positions_angstrom": {"Hf": [[7.95, 7.15, 3.78], [8.28, 4.61, 6.54], [9.67, 1.22, 8.22], [3.07, 6.22, 3.9], [3.14, 5.07, 10.03], [10.86, 4.36, 8.44], [6.77, 8.36, 1.14], [2.51, 1.91, 9.17], [10.22, 9.43, 10.73], [0.58, 3.39, 4.52], [5.56, 1.06, 2.34], [3.88, 9.42, 7.62], [1.35, 7.76, 8.62], [6.35, 1.19, 5.59], [5.0, 6.54, 7.02], [9.39, 0.87, 3.02], [5.82, 4.24, 4.42], [7.6, 0.33, 0.11], [8.9, 9.84, 5.83], [0.09, 6.61, 5.6], [1.41, 0.35, 6.62], [8.49, 7.38, 8.3]], "O": [[4.94, 4.49, 6.89], [3.2, 7.33, 7.72], [9.54, 3.1, 7.55], [7.29, 7.16, 9.95], [8.45, 8.75, 2.52], [0.17, 8.07, 1.13], [7.67, 6.45, 1.76], [7.09, 6.26, 7.18], [7.36, 8.63, 5.06], [1.52, 5.27, 4.72], [5.6, 2.23, 4.04], [9.45, 0.19, 9.91], [10.2, 10.08, 4.24], [3.84, 1.95, 2.07], [1.59, 3.18, 2.83], [8.31, 2.44, 10.46], [10.37, 10.91, 6.86], [1.85, 3.98, 8.94], [6.07, 7.86, 3.05], [0.67, 1.58, 8.41], [3.05, 0.6, 7.8], [4.14, 3.17, 9.13], [10.2, 7.99, 9.28], [2.37, 10.44, 5.07], [10.17, 10.39, 1.63], [10.14, 4.8, 5.65], [4.76, 8.37, 6.0], [5.47, 10.74, 4.06], [6.06, 10.3, 1.25], [7.55, 5.45, 4.75], [1.37, 2.17, 5.78], [10.12, 1.9, 1.33], [7.13, 3.17, 5.78], [4.79, 6.02, 4.96], [1.79, 9.39, 7.41], [8.19, 9.34, 0.05], [7.83, 0.75, 7.29], [10.53, 3.73, 10.28], [3.86, 4.4, 3.25], [2.7, 9.2, 0.95], [6.01, 1.92, 0.22], [9.98, 2.38, 4.06], [7.64, 1.15, 2.09], [6.55, 4.24, 2.61], [6.61, 3.29, 8.73], [1.79, 7.71, 5.11], [2.57, 0.7, 10.71], [9.21, 5.49, 8.27], [3.69, 8.46, 3.71], [8.08, 0.38, 4.73], [9.67, 7.88, 6.43], [4.89, 5.86, 9.23], [1.31, 9.04, 3.02], [3.05, 4.09, 0.72], [5.68, 10.49, 6.93], [5.52, 8.17, 8.42], [0.66, 6.17, 7.55], [10.02, 7.21, 3.86], [2.02, 6.66, 10.13], [6.7, 4.54, 0.05], [5.11, 1.96, 6.95], [3.69, 9.55, 9.57], [7.97, 9.33, 7.76], [2.33, 6.73, 2.12], [1.12, 9.6, 9.96], [5.15, 7.63, 0.22], [6.52, 10.95, 9.46], [8.94, 4.25, 1.36]], "Si": [[2.31, 9.04, 4.32], [5.67, 7.21, 9.75], [9.59, 3.09, 0.44], [6.75, 3.08, 10.35], [1.73, 8.13, 1.65], [3.07, 3.36, 2.2], [5.19, 3.23, 7.88], [7.46, 4.88, 1.46], [6.9, 10.54, 7.99], [2.57, 10.07, 10.57]], "Ti": [[5.49, 8.95, 4.42], [10.23, 8.9, 2.81]]}}, "density": {"method": "The volume that VASP's r²SCAN+rVV10 gave after the learned potential's quench.", "known_error": "It was 4% from the measured density (root mean square) in 45 oxide glasses and dense films.", "g_per_cm3": 6.76}, "thermal_conductivity": {"method": "Calculated by the harmonic theory of Allen and Feldman, in r²SCAN+rVV10 without spin, by our plane-wave PAW DFT code. That relaxed the cell's atoms again at its volume, to 0.003 eV/Å, and found its force constants by perturbation theory, at 500 eV and Γ. They were interpolated to 4×4×4 wavevectors, with the long-ranged forces of the Born charges. A mode's diffusivity sums its couplings to the others by the heat flux, and we gave that sum's delta function a Gaussian's standard deviation of 1.2 meV, which is four spacings of the lower half of the modes. The modes have Bose–Einstein statistics, and the structure is frozen at every temperature. Anharmonicity, the long free paths of sound waves, any electrons' heat and a film's interfaces are left out.", "known_error": "It usually reads low, and it failed its check on films. For about 55 bulk oxide glasses at room temperature, it gave a median 0.8 of the measured value, and 0.65 to 1.1 for eight in ten. About a quarter of those were measured as diffusivities, which we multiplied by our own heat capacities. For 19 oxide and nitride films the median was 0.8 too, but that range was 0.5 to 1.6, and it predicted the changes between one laboratory's films no better than assuming none. In–Zn and In–Ga–Zn oxides read 0.45 to 0.75, and no oxide of Hf or Zr could be checked. Other temperatures are nearly unchecked, and the cold values can be much lower still, as Si₃N₄'s was at 100 K.", "at_300_k_w_per_m_k": 0.705, "along_x_y_and_z_at_300_k_w_per_m_k": [0.672, 0.717, 0.725], "by_temperature_w_per_m_k": {"100 K": 0.351, "150 K": 0.482, "200 K": 0.579, "250 K": 0.652, "300 K": 0.705, "400 K": 0.774, "500 K": 0.815, "600 K": 0.84}}, "dielectric_response": {"method": "Perturbation theory in r²SCAN+rVV10 by our DFT code, on a shifted 2×2×2 mesh, with the ions' part from the harmonic modes at Γ. One soft mode can dominate that part in a cell.", "known_error": "These weren't themselves checked against measurements. In 356 oxide cells both constants were a median 2% above those of a method in VASP, whose static constant erred by about 25% against measured oxides. That one was 1.6 to 1.8 times too high for five of nine films with much La or Zr, and only 0.4 to 0.6 of the four highest measured constants, those of Nb₂O₅, SrTa₂O₆, LaLuO₃ and a bismuth borate.", "electronic_dielectric_constant": 3.64, "static_dielectric_constant": 13.0, "mean_born_charges_e": {"Hf": 4.86, "O": -2.23, "Si": 3.55, "Ti": 4.56}}, "run_times": ["r²SCAN+rVV10 relaxation, perturbation theory with a field and Allen–Feldman sums in our DFT code (102 atoms): 836 s on 16 vCPUs (AMD EPYC)."]}